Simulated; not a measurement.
{"formula": "BaSr3Cu2", "space_group": "C2/m", "property": "plasma frequency and Fermi velocity", "method": {"name": "r²SCAN+rVV10", "program": "The DFT code and BoltzTraP2 26.3.1", "known_error": "In our tests on 28 metals, its plasma frequencies missed the measured ones by 13% in the median and were mostly too high, most of all in the magnets Fe and FeSn, at 1.7 and 2.6 times the measured."}, "notes": ["BoltzTraP2 interpolated the bands from 2431 irreducible k-points. The sums over the Fermi surface are at 300 K, without spin–orbit coupling. The plasma frequency is Drude's, unscreened. All electrons are taken to have one mean free path λ, which isn't calculated. Correlations that make electrons heavier are left out.", "These are the figures of the magnetic order that is given, and can change much with that order.", "The remaining notes are on the crystal's structure and ground state.", "r²SCAN+rVV10 can give a metal moments that are too large, or that the real one lacks, and can choose the wrong order."], "caution": "The crystal's structure or ground state is in some doubt; see the notes after the results.", "values": {"plasma_frequency_eV": 2.04, "rms_fermi_velocity_1e5_m_per_s": 3.13, "resistivity_times_mean_free_path_1e-16_ohm_m2": 40.3, "lowest_plasma_frequency_eV": 1.89, "highest_plasma_frequency_eV": 2.24, "resistivity_times_mean_free_path_along_best_axis_1e-16_ohm_m2": 34.5, "resistivity_times_mean_free_path_along_worst_axis_1e-16_ohm_m2": 49.0, "spin_polarisation_of_current_percent": 7}, "structure": {"cell": {"a": 19.056, "b": 4.367, "c": 13.997, "beta": 125.8}, "sites": [["Ba", "4i", 0.1581, 0, 0.2546], ["Sr", "4i", 0.1566, 0, 0.7598], ["Sr", "4i", 0.4112, 0, 0.0569], ["Sr", "4i", 0.413, 0, 0.5526], ["Cu", "4i", 0.2388, 0, 0.03], ["Cu", "4i", 0.238, 0, 0.5288]], "relaxed_in": "r²SCAN+rVV10", "starting_structure": "a calculated one from the Alexandria database"}, "ground_state": {"method": "r²SCAN+rVV10", "program": "dft", "energy_above_hull_meV_per_atom": 25, "magnetic_order": "ferromagnetic", "kind_of_order_is_decided_in_this_method": false}, "notes_on_the_results": {"notes": ["The plasma frequency is 2.24 eV at 15° from the normal to the bc plane, 1.97 at 15° from c and 1.89 along b, with a root mean square of 2.04.", "The resistivity times λ is 34.5 × 10⁻¹⁶ Ω m² at 10° from the normal to the bc plane, 40.1 at 10° from c and 49.0 along b, with a harmonic mean of 40.3.", "The mean plasma frequency is 1.49 eV for the majority spin and 1.39 eV for the minority spin, which add in squares. In these sums the two spins have 0.35 and 0.29 states per eV and atom, with root-mean-square velocities of 3.11 and 3.15 × 10⁵ m/s. With one relaxation time, the current's spin polarisation is 7%, in favour of the majority spin.", "The remaining notes are on the crystal's structure and ground state.", "The magnetic order is undecided, since no order with opposed spins was tried."]}, "run_times": {"this_property": ["r²SCAN+rVV10 single point with band energies, 14 runs (12 atoms, 216 k-points, spin-polarised): from 63 s (bands at 320 k-points) to 3.6 min (bands at 486 k-points) on 16 vCPUs, summing to 31 min.", "BoltzTraP2, band interpolation and Boltzmann transport, 5 runs (12 atoms): from 3 s (15 bands, 60 irreducible k-points) to 29 s (15 bands, 2,431 irreducible k-points) on 4 vCPUs, summing to 45 s.", "Together these used 8.4 vCPU-hours."]}}